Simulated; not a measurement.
{"material": "amorphous As₁₉Se₄₇Te₃₄", "family": "infrared chalcogenide glasses", "design": {"base": "Se", "second": "As", "second_percent": 19, "third": "Te", "third_percent": 34, "fourth": null, "fourth_percent": 0}, "nominal_atomic_percent": {"As": 19.0, "Se": 47.0, "Te": 34.0}, "method": "One cell of this glass. A learned potential (a NEP) made a melt of about 100 atoms at 1400 K. The DFT code then cooled it on r²SCAN+rVV10's own forces, from 1200 to 300 K at 14 K/ps under 0.3 GPa, at Γ, with large-core PAW datasets, a cutoff of 300 eV, a smearing of 0.15 eV, steps of 10 fs and a loose convergence of the electrons. It then relaxed the atoms and the volume at 0 K, with its usual datasets. One cell's values scatter about the glass's. The load was chosen to bring six trial glasses near their measured densities when a learned potential cooled them. So fast a quench leaves more disorder than a real glass has, and the composition may really crystallise or unmix. The DFT code calculated the cells in r²SCAN+rVV10 at Γ, without spin. A cell counts as relaxed if no force is over 0.15 eV/Å. A learned potential proposes how the ions follow a strain or a field, and directions in which it slides are pinned. That can leave one cell's modulus a fifth too high. The moduli are Voigt's averages, an upper bound. Neighbours are counted within 0.4 Å of the sum of their covalent radii but not across four-membered rings, and their means are over the atoms. The mean bond length averages each kind of bond's median. The formation energy is from the elements' crystals, in the same build and at the same cutoff but on their own k-meshes, with no correction. The electrons' responses are plain r²SCAN's. ε∞ and the Born charges are by perturbation theory, on a shifted 2×2×2 mesh. The spectrum is the DFT code's, of independent electrons on a 2×2×2 mesh, with the empty bands raised by HSE06's shift. Tauc's line is fitted where α is 100,000 to 400,000 per cm. The index is at 1550 nm, from that spectrum alone. The index leaves out the defects' absorption, below the Tauc gap or under 0.25 eV in r²SCAN. From that cut up to the foot of the range of Tauc's fit, or to 0.2 eV above the cut if that is higher, ε₂ is capped by a curve of Tauc's form, (1 − cut/E)², which is scaled to meet the spectrum there, so that ε₂ falls to zero with no step. That shape is a choice. The cut, and the share of ε₂ that the cap keeps, are the whole glass's. A nearly gapless cell's index can be a fifth from the others'. In plain r²SCAN this cell's gap is 1.11 eV at Γ, but 0.99 eV on the spectrum's mesh, so a gap at Γ overstates its band gap.", "check_against_measurements": "None of these values has been checked against measurements.", "atoms_in_the_cell": {"As": 20, "Se": 48, "Te": 35}, "density_g_per_cm3": 4.739, "youngs_modulus_gpa": null, "mean_coordination": 2.233, "mean_bond_length_angstrom": 2.53, "formation_energy_ev_per_atom": 0.042, "static_dielectric_constant": 13.343, "refractive_index": 3.068, "tauc_gap_ev": 1.269, "bulk_modulus_gpa": null, "shear_modulus_gpa": null, "electronic_dielectric_constant": 9.378, "hse06_gap_between_levels_at_gamma_ev": 1.52, "failures": [], "structure_relaxed_by_dft": {"cubic_cell_side_angstrom": 15.064, "positions_angstrom": {"As": [[10.745, 8.571, 4.142], [2.516, 0.245, 1.962], [10.239, 12.119, 11.76], [3.574, 10.118, 0.591], [13.22, 11.075, 3.609], [7.727, 5.871, 5.034], [10.794, 2.32, 10.912], [8.022, 10.587, 2.71], [14.101, 2.695, 11.13], [4.873, 9.234, 10.473], [2.006, 14.54, 4.996], [9.693, 12.066, 7.953], [9.793, 5.624, 6.319], [7.337, 11.203, 0.329], [7.801, 7.461, 8.903], [7.676, 12.717, 5.466], [15.049, 13.612, 3.869], [10.832, 5.859, 10.095], [5.57, 8.656, 3.054], [7.347, 2.053, 5.559]], "Se": [[5.005, 2.388, 5.039], [12.886, 1.702, 3.351], [5.11, 11.971, 0.902], [3.229, 9.312, 2.909], [8.438, 5.573, 10.291], [12.978, 8.7, 3.149], [10.728, 14.229, 12.83], [4.353, 10.541, 12.464], [2.605, 8.68, 9.878], [2.166, 2.376, 3.201], [5.782, 14.032, 4.827], [1.15, 1.655, 10.659], [13.886, 2.175, 13.49], [6.453, 2.936, 0.734], [11.367, 3.752, 9.072], [2.967, 1.195, 14.838], [1.876, 10.938, 9.669], [1.484, 6.538, 2.758], [1.234, 13.535, 7.058], [11.118, 6.197, 4.365], [14.83, 13.543, 13.059], [0.55, 11.224, 3.787], [8.181, 3.679, 4.041], [14.256, 7.046, 5.958], [10.686, 1.243, 6.584], [8.085, 13.908, 7.522], [10.178, 11.725, 2.864], [1.557, 3.202, 8.846], [12.323, 7.836, 0.052], [1.777, 11.728, 0.76], [0.785, 1.581, 4.991], [1.404, 7.72, 6.249], [9.163, 8.512, 2.247], [0.312, 3.498, 1.197], [6.247, 5.363, 6.818], [11.308, 12.622, 9.654], [7.969, 13.521, 0.472], [12.684, 0.862, 10.451], [13.782, 5.49, 7.687], [0.25, 14.612, 1.67], [14.741, 5.029, 2.849], [7.657, 0.447, 12.108], [12.087, 10.941, 12.91], [5.47, 6.337, 2.44], [3.872, 3.01, 8.694], [11.212, 5.275, 12.407], [5.441, 7.099, 11.515], [9.732, 7.781, 7.455]], "Te": [[11.105, 1.987, 1.481], [5.36, 1.474, 11.87], [8.931, 0.823, 9.859], [7.604, 11.269, 9.289], [8.573, 9.157, 10.762], [9.641, 13.896, 4.15], [5.978, 8.715, 5.696], [10.456, 13.18, 0.1], [13.167, 9.179, 9.406], [0.74, 8.717, 12.798], [4.04, 14.339, 10.734], [5.726, 12.627, 12.164], [12.177, 2.95, 5.418], [4.022, 10.506, 6.525], [4.345, 11.958, 4.206], [1.991, 6.256, 13.601], [4.328, 1.044, 7.073], [14.227, 11.454, 11.547], [3.327, 5.664, 11.313], [12.065, 13.994, 6.388], [11.581, 7.925, 12.7], [11.447, 4.6, 0.902], [5.605, 6.946, 15.011], [2.702, 5.961, 4.899], [12.461, 10.895, 6.106], [14.658, 9.143, 0.148], [13.799, 4.559, 14.386], [14.329, 14.907, 7.938], [8.173, 6.315, 14.368], [3.967, 3.476, 0.423], [7.499, 3.38, 7.86], [2.169, 13.079, 13.602], [14.466, 6.789, 9.795], [14.92, 10.67, 7.811], [7.673, 3.655, 13.692]]}}, "notes_on_the_results": {"why_null": "Values of youngs_modulus_gpa, bulk_modulus_gpa and shear_modulus_gpa that aren't known to be sound are left out."}, "run_times": ["melt and quench on a learned NEP in LAMMPS, and an anneal on PET-MAD-S 1.6, of which only 4 hot melts are used here, 6 runs (97 to 103 atoms): 700 to 792 s each on 4 vCPUs (AMD EPYC).", "r²SCAN+rVV10 dynamics in the DFT code, for one of a quench's four stages, 16 runs (97 to 103 atoms): 161 to 307 s each on one H100.", "r²SCAN+rVV10 relaxation, 4 runs (97 to 103 atoms): 186 to 811 s each on 8 vCPUs (AMD EPYC, Intel Xeon).", "r²SCAN optical spectrum and HSE06 levels in the DFT code, 4 runs (97 to 103 atoms): 152 to 358 s each on 16 vCPUs (AMD EPYC, Intel Xeon).", "r²SCAN+rVV10 elastic constants in the DFT code, with the ions' moves proposed by the learned potential PET-MAD-S 1.6, 4 runs (97 to 103 atoms): 213 to 479 s each on 16 vCPUs (AMD EPYC, Intel Xeon).", "r²SCAN response to a field in the DFT code, 3 runs (97 to 103 atoms): 25 to 26 s each on one H100.", "r²SCAN+rVV10 force constants in the DFT code, along moves proposed by the learned potential PET-MAD-S 1.6, 3 runs (97 to 103 atoms): 143 to 183 s each on 16 vCPUs (AMD EPYC, Intel Xeon)."]}